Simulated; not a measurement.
{"formula": "FeIr2", "space_group": "Cmcm", "property": "shifts of the vibrations at Γ with pressure", "method": {"name": "harmonic modes at Γ, from force constants by displacements in r²SCAN, in cells with 2% less and more volume, with the shape and atoms relaxed, in the same magnetic order", "program": "The DFT code, with our own scripts for the modes and their slopes", "known_error": "In our only test on a metal, Sb, the slope was nearly twice the measured one, while in 14 insulators without moments, half of 62 measured slopes, all under 10 cm⁻¹ per GPa, were met within 0.4."}, "notes": ["A Grüneisen parameter is −d ln ν/d ln V, and a slope is that times the frequency over the bulk modulus, both at zero pressure and 0 K.", "In our tests, two codes' Grüneisen parameters differed by up to 0.15 for lines above 170 cm⁻¹, and mostly by up to 0.4 for those from 90 to 150, and none under 90 was compared. For a line near 90 cm⁻¹ that pressure softens fast, they were −5.9 and −4.4.", "In our tests on 20 non-magnetic metals in r²SCAN, 1.5 times the k-points along each axis changed the highest line's Grüneisen parameter by 3% or less in 18, and by 10 and 14% in the other two.", "The magnetic order lowers the symmetry, and so splits some lines. Their means are given.", "The k-points can move a metal's low modes far: in our tests a denser mesh raised one by half in one metal, and made a large imaginary one real in another.", "The values leave out spin–orbit coupling.", "The remaining notes are on the crystal's structure and ground state.", "r²SCAN puts the magnetic metals Cr, Fe and Co too low in energy beside many of their compounds, so one that has been made can seem unstable, most of all where that element is among its competing phases.", "r²SCAN can give a metal moments that are too large, or that the real one lacks, and can choose the wrong order."], "caution": "Some of these results are doubtful; see the notes after them.", "structure": {"cell": {"a": 3.709, "b": 11.455, "c": 3.842}, "sites": [["Fe", "4c", 0, 0.0854, 0.25], ["Ir", "4c", 0, 0.4184, 0.25], ["Ir", "4c", 0, 0.7492, 0.25]], "relaxed_in": "r²SCAN", "starting_structure": "a calculated one from the Alexandria database"}, "values": {"highest_mode_slope_cm-1_per_GPa": 1.7, "highest_mode_gruneisen_parameter": 2.02, "least_gruneisen_parameter_of_modes_from_50_cm-1": 2.02, "modes": [{"frequency_cm-1": 103, "symmetry": "B1u", "allowed_in": "infrared", "gruneisen_parameter": 2.9, "slope_cm-1_per_GPa": 1.0, "kinetic_energy_and_motion": "Ir 96%"}, {"frequency_cm-1": 104, "symmetry": "B1g", "allowed_in": "Raman", "gruneisen_parameter": 2.9, "slope_cm-1_per_GPa": 1.1, "kinetic_energy_and_motion": "Ir 98%"}, {"frequency_cm-1": 118, "symmetry": "Ag", "allowed_in": "Raman", "gruneisen_parameter": 2.2, "slope_cm-1_per_GPa": 0.9, "kinetic_energy_and_motion": "Ir 99%"}, {"frequency_cm-1": 123, "symmetry": "B3u", "allowed_in": "infrared", "gruneisen_parameter": 2.5, "slope_cm-1_per_GPa": 1.1, "kinetic_energy_and_motion": "Ir 99%"}, {"frequency_cm-1": 140, "symmetry": "B3g", "allowed_in": "Raman", "gruneisen_parameter": 2.5, "slope_cm-1_per_GPa": 1.2, "kinetic_energy_and_motion": "Ir 94%"}, {"frequency_cm-1": 155, "symmetry": "B1g", "allowed_in": "Raman", "gruneisen_parameter": 3.1, "slope_cm-1_per_GPa": 1.7, "kinetic_energy_and_motion": "Ir 84%, Fe 16%"}, {"frequency_cm-1": 167, "symmetry": "B2u", "allowed_in": "infrared", "gruneisen_parameter": 2.6, "slope_cm-1_per_GPa": 1.5, "kinetic_energy_and_motion": "Ir 95%"}, {"frequency_cm-1": 168, "symmetry": "B3g", "allowed_in": "Raman", "gruneisen_parameter": 2.6, "slope_cm-1_per_GPa": 1.5, "kinetic_energy_and_motion": "Ir 89%"}, {"frequency_cm-1": 170, "symmetry": "Ag", "allowed_in": "Raman", "gruneisen_parameter": 2.22, "slope_cm-1_per_GPa": 1.3, "kinetic_energy_and_motion": "Ir 86%"}, {"frequency_cm-1": 184, "symmetry": "B1u", "allowed_in": "infrared", "gruneisen_parameter": 2.3, "slope_cm-1_per_GPa": 1.5, "kinetic_energy_and_motion": "Fe 83%, Ir 17%"}, {"frequency_cm-1": 194, "symmetry": "B2u", "allowed_in": "infrared", "gruneisen_parameter": 2.42, "slope_cm-1_per_GPa": 1.7, "kinetic_energy_and_motion": "Fe 82%, Ir 18%"}, {"frequency_cm-1": 208, "symmetry": "B1g", "allowed_in": "Raman", "gruneisen_parameter": 2.71, "slope_cm-1_per_GPa": 2.0, "kinetic_energy_and_motion": "Fe 82%, Ir 18%"}, {"frequency_cm-1": 209, "symmetry": "B3u", "allowed_in": "infrared", "gruneisen_parameter": 2.85, "slope_cm-1_per_GPa": 2.1, "kinetic_energy_and_motion": "Fe 87%"}, {"frequency_cm-1": 224, "symmetry": "B3g", "allowed_in": "Raman", "gruneisen_parameter": 2.22, "slope_cm-1_per_GPa": 1.8, "kinetic_energy_and_motion": "Fe 83%, Ir 17%"}, {"frequency_cm-1": 238, "symmetry": "Ag", "allowed_in": "Raman", "gruneisen_parameter": 2.02, "slope_cm-1_per_GPa": 1.7, "kinetic_energy_and_motion": "Fe 85%, Ir 15%"}], "bulk_modulus_GPa": 281, "percent_change_of_axes_for_1_percent_of_volume": {"a": 0.31, "b": 0.36, "c": 0.33}}, "ground_state": {"method": "r²SCAN", "program": "dft", "energy_above_hull_meV_per_atom": 52, "magnetic_order": "antiferromagnetic"}, "notes_on_the_results": {"notes": ["If it's really a metal, free electrons largely hide the infrared lines.", "A separate calculation of its harmonic spectrum, by frozen waves, found no imaginary mode at its own wavevectors.", "The remaining notes are on the crystal's structure and ground state.", "In its magnetic order, a distortion shifts atoms by up to 0.01 Å, which is averaged out in the structure that is given."]}, "run_times": {"this_property": ["r²SCAN relaxation in a fixed cell, 7 runs (12 atoms, 600 k-points, spin-polarised): from 36 s (3 steps) to 69 s (4 steps) on 16 vCPUs (AMD EPYC), summing to 5.4 min.", "r²SCAN finite-difference Γ-point phonons with their ground state, 3 runs (12 atoms, 600 k-points, spin-polarised): 25 to 55 min each on 16 vCPUs, summing to 1.8 h.", "Together these used 30 vCPU-hours."]}}